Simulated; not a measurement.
{"formula": "KBe2CrF8", "space_group": "R-3", "property": "magnetic ordering temperature, exchange couplings and magnons", "method": {"name": "r²SCAN+U (U = 1 eV on Cr) fit to collinear orders' energies, with a classical Monte Carlo", "program": "The DFT code and UppASD 6.0.2", "known_error": "On oxides and fluorides with a U it was mostly too low, and came within a quarter of the measured ordering temperature for 7 of 9 in our first test but only 1 of 11 in a second, where it gave 0.1 to 2 times the measured one, and it was far too high for a ferromagnetic iodide."}, "notes": ["These values belong to the calculated collinear order, which may well not be the real one, and another order would have others.", "The couplings are from the energies of collinear orders, with the relaxed crystal held. 6 runs were made, in cells of up to 24 atoms. The k-meshes have 36 to 49 points.", "The Curie–Weiss temperature is much rougher than an ordering temperature, and can have the wrong sign where couplings compete.", "A coupling's neighbours are the number of such pairs that an atom of its first site has, on average.", "With the same couplings, quantum spins S would have mean-field and Curie–Weiss temperatures (S + 1)/S times as large as these classical ones.", "With a U the couplings and magnons may still be too strong. Classical spins order too low, which can hide that in the temperature.", "The remaining notes are on the crystal's structure and ground state.", "In our tests on five chlorides and bromides, the gap in r²SCAN with a U was up to 1.5 eV too narrow. We have tested no fluoride, whose gap may be several eV too narrow.", "r²SCAN+U can choose the wrong magnetic order, or give one to a crystal that really has none."], "caution": "Some of these results are doubtful; see the notes after them.", "structure": {"cell": {"a": 4.725, "c": 23.387}, "sites": [["K", "3a", 0, 0, 0], ["Be", "6c", 0, 0, 0.2398], ["Cr", "3b", 0, 0, 0.5], ["F", "6c", 0, 0, 0.303], ["F", "18f", 0.0098, 0.3716, 0.8819]], "relaxed_in": "r²SCAN+U (U = 1 eV on Cr)", "starting_structure": "a calculated one from the Alexandria database"}, "values": {"curie_temperature_K": 0.71, "mean_field_temperature_K": 1.4, "curie_weiss_temperature_K": 1.4, "model_keeps_the_order": true, "magnon_bandwidth_meV": 0.37, "mean_spins_with_what_they_induce_μB": {"Cr": 3.0}, "chief_couplings": [{"pair": "Cr–Cr", "distance_Å": 4.72, "neighbours": 6, "J_meV": 0.06}, {"pair": "Cr–Cr", "distance_Å": 8.26, "neighbours": 6, "J_meV": 0.0}]}, "ground_state": {"method": "r²SCAN+U", "program": "dft", "energy_above_hull_meV_per_atom": 11, "magnetic_order": "ferromagnetic", "kind_of_order_is_decided_in_this_method": false}, "notes_on_the_results": {"notes": ["They are fitted to E = −Σ J e·e over pairs of unit vectors, so a positive J favours parallel spins. There are 2 couplings, out to 8.3 Å, which take in those of longer bonds. The fit has no separate term for one bond within that reach, at 8.18 Å, so its coupling is either missing or taken in by others. The fit misses the energies by 0.00 meV per spin, where those energies span 0.25 meV per spin.", "All of one atom's couplings add up to: Cr +0.37 meV.", "In the model this order is stable against every small turn, so no spiral, canting or other order lies lower.", "In one direction its order has next to no stiffness, since its layers or chains are hardly coupled or since couplings cancel, and a lone layer or chain of such spins never quite orders. So the Monte Carlo's figure is only an estimate: the temperature at which the order spreads across the finite sample that was simulated, or across one of its layers. Whether and where the real crystal orders would depend on its anisotropy and on quantum fluctuations, which are left out.", "The magnons are from linear spin-wave theory without anisotropy, and the long waves' energy doesn't go as the square of their wavevector, so no stiffness is given for them.", "The remaining notes are on the crystal's structure and ground state.", "The magnetic order is undecided, since the lowest states are too close to rank with confidence."]}, "run_times": {"this_property": ["r²SCAN+U single point, 4 runs (24 atoms, spin-polarised): from 10 s (40 k-points) to 18 s (36 k-points) on 16 vCPUs (Intel Xeon), summing to 52 s.", "r²SCAN+U single point, 2 runs (24 atoms, 49 k-points, spin-polarised): 13 to 15 s each on 4 vCPUs (Intel Xeon).", "UppASD, classical Heisenberg Monte Carlo temperature scan with the model's ground state and spin waves (1 spin and 6 couplings per cell, supercells of some thousands of spins): 19 s on 16 vCPUs (AMD EPYC).", "Together these used 21 vCPU-minutes."]}}